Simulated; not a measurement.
{"formula": "AgAsS2", "space_group": "Cc", "property": "relaxed structure and formation energy", "method": {"name": "r²SCAN", "program": "dft", "known_error": "On compounds other than oxides and halides in our tests, it missed measured formation enthalpies by 0.06 eV per atom and volumes by 1.6% on average. Its competing phases and elements may have used any of our builds. Put on one zero, their energies agreed within 0.13 meV per atom in nine of ten, but about one magnetic run in fifty ended in another state."}, "notes": ["The hull is built from a list of measured and predicted phases of these elements, in the same method. Most of those were relaxed by a learned potential and then loosely by DFT, which in a few left the potential's cell as it was.", "In our tests the cohesive energies of 22 transition metals missed by 0.4 eV per atom on average, and a compound carries its elements' errors in proportion.", "A label such as S1 counts that element's sites, in the structure's order.", "The formation energy is relative to fcc Ag, black As (not its usual form) and orthorhombic S₈.", "r²SCAN puts Cu's and Ag's filled d levels too high, so such a compound's gap is typically 0.6 to 1.1 eV too narrow, and can close."], "structure": {"cell": {"a": 7.838, "b": 7.603, "c": 6.337, "beta": 115.27}, "sites": [["Ag", "4a", 0, 0.1223, 0], ["As", "4a", 0.0036, 0.3744, 0.5132], ["S", "4a", 0.3304, 0.3427, 0.0483], ["S", "4a", 0.3437, 0.0998, 0.6035]], "relaxed_in": "r²SCAN", "before_relaxation": {"source": "a calculated one from the Alexandria database", "space_group": "P1", "cell": {"a": 5.365, "b": 5.605, "c": 6.469, "alpha": 71.67, "beta": 70.99, "gamma": 87.84}, "sites": [["Ag", "1a", 0, 0, 0], ["Ag", "1a", 0.259, 0.7491, 0.5043], ["As", "1a", 0.4838, 0.4795, 0.0311], ["As", "1a", 0.7426, 0.2308, 0.5288], ["S", "1a", 0.1506, 0.1849, 0.5516], ["S", "1a", 0.45, 0.8693, 0.0571], ["S", "1a", 0.686, 0.6117, 0.6175], ["S", "1a", 0.8784, 0.4073, 0.1189]]}}, "values": {"formation_energy_eV_per_atom": -0.15, "energy_above_hull_meV_per_atom": 27, "cohesive_energy_eV_per_atom": 3.06, "band_gap_eV": 1.37, "gap_is_direct": false, "least_direct_gap_eV": 1.5, "density_g_per_cm3": 4.8, "volume_Å3_per_atom": 21.34, "magnetic_order": "none", "dimensions_of_bonding": 3, "is_polar": true, "nearest_neighbours_Å": {"As–S": 2.21, "Ag–S": 2.59}, "neighbours": {"Ag": "5 S (3 at 2.59 to 2.66 and 2 at 2.99 to 3.01 Å) [distorted AgS₅ square pyramid]", "As": "3 S (1 at 2.21, 1 at 2.33 and 1 at 2.36 Å) [AsS₃ trigonal pyramid]", "S1": "1 As at 2.21 Å and 3 Ag (1 at 2.59, 1 at 2.60 and 1 at 2.99 Å)", "S2": "2 As at 2.33 and 2.36 Å (104° apart) and 2 Ag at 2.66 and 3.01 Å"}, "shortest_distances_of_other_pairs_Å": {"Ag–Ag": 3.67}, "lowest_mixture_of_other_formulas": [{"formula": "Ag3AsS3", "space_group": "C2/c", "share_of_atoms": 0.583, "formation_energy_eV_per_atom": -0.17, "structure_is_from": "the Materials Project"}, {"formula": "As2S3", "space_group": "P2_1/c", "share_of_atoms": 0.417, "formation_energy_eV_per_atom": -0.168, "structure_is_from": "the Materials Project"}], "energy_above_that_mixture_meV_per_atom": 19}, "measured": ["Measured on AgAsS2 (phase not stated): band gap 1.95 eV.", "Measured on AgAsS2 (smithite, C2/c): density 4.88 g/cm³.", "Measured on AgAsS2 (smithite, C2/c): density 4.88 g/cm³ (directly measured on mineral).", "Measured on AgAsS2 (phase not stated): smallest direct gap 2.14 eV (293 K, photoconductivity spectral maximum).", "Measured on AgAsS2 (R-3): volume 21.44 Å³/atom (diffraction)."], "notes_on_the_results": {"notes": ["DFT reaches this structure both by itself and after a learned potential has taken the relaxation's first steps. No distortion of lower symmetry was looked for, except any that an order of spins or orbitals brings, so the crystal may be unstable against one.", "The crystal's relaxation began in space group P1 with 8 atoms in the primitive cell, and ended within 0.03 Å of the higher symmetry of space group Cc.", "Through its 5 S, Ag shares an edge with 1 As, and corners with 8 Ag (Ag–S–Ag 90 to 156°) and 5 As. Through its 3 S, As shares an edge with 1 Ag, and corners with 5 Ag and 2 As (As–S–As 104°).", "The strongest bonds, judged by their lengths, form a three-dimensional network, which would be layers without the Ag–S bonds of 2.99 Å or more.", "The crystal lies 27 meV per atom above another structure of this formula, a measured one (COD 9008166) in space group R-3. That structure has a formation energy of −0.177 eV per atom and 22.1 Å³ per atom, and is listed with 24 atoms in its primitive cell. On its own mesh of k-points, that structure's gap is 1.8 eV in r²SCAN.", "No moments survive from a start with parallel spins.", "The band gap is indirect, from the zone-boundary point k = (0, 1, 0) to a point near k = (0.06, 0, 0.1). The least direct gap lies at the zone-boundary point k = (0, 1, 0). Here k is in the reciprocal axes of the conventional cell."]}, "run_times": {"relaxation_and_ground_state": ["The learned potential PET-MAD, first guess at the structure, which DFT may not use (8 atoms): 11 s on 4 vCPUs (AMD EPYC).", "r²SCAN single point, 2 runs (8 atoms, 60 k-points, spin-polarised): 17 to 22 s each on 4 vCPUs (AMD EPYC).", "r²SCAN relaxation, 2 runs (8 atoms): 15 s (60 k-points, 10 steps) and 36 s (245 k-points, 8 steps) on 16 vCPUs (AMD EPYC).", "r²SCAN relaxation, 2 runs (8 atoms, 36 k-points, 7 steps): 14 to 23 s each on 4 vCPUs (AMD EPYC).", "r²SCAN single point with band energies (8 atoms, 72 k-points, bands at 203 k-points): 15 s on 16 vCPUs (AMD EPYC).", "r²SCAN single point with band energies, 2 runs (8 atoms, 72 k-points): 15 s (bands at 15 k-points) and 17 s (bands at 38 k-points) on 4 vCPUs (AMD EPYC).", "Together these used 26 vCPU-minutes."]}}